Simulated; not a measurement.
{"formula": "Y3Co4Al4", "space_group": "I-43m", "property": "electric field gradients and quadrupole couplings", "method": {"name": "r²SCAN", "program": "dft", "known_error": "In our tests on 74 crystals, none a known magnet or with a U, 83 quadrupole couplings lay typically 10% from the measured ones, but small ones can be far off, and in four salts with nearly degenerate d orbitals Fe's Mössbauer splittings were mostly 1.6 to 3 times too large."}, "notes": ["The gradients are for atoms at rest. Vzz is the tensor's principal value of largest size. A coupling is the size of eQVzz/h, for the isotope's tabulated quadrupole moment Q (Stone, IAEA, INDC(NDS)-0833, 2021).", "The remaining notes are on the crystal's structure and ground state.", "r²SCAN puts the magnetic metals Cr, Fe and Co too low in energy beside many of their compounds, so one that has been made can seem unstable, most of all where that element is among its competing phases."], "caution": "Some of these results are doubtful; see the notes after them.", "structure": {"cell": {"a": 7.281}, "sites": [["Y", "6b", 0, 0.5, 0.5], ["Co", "8c", 0.1203, 0.1203, 0.1203], ["Al", "8c", 0.3028, 0.3028, 0.3028]], "relaxed_in": "r²SCAN", "starting_structure": "a calculated one from the Alexandria database"}, "values": {"sites": {"Y": {"Vzz_1e21_V_per_m2": -12.9, "asymmetry": 0.03}, "Co": {"Vzz_1e21_V_per_m2": -1.35, "asymmetry": 0.04, "isotope": "59Co", "quadrupole_coupling_size_MHz": 13.8, "highest_NQR_line_MHz": 2.95}, "Al": {"Vzz_1e21_V_per_m2": -3.18, "asymmetry": 0.04, "Vzz_axis": "along ⟨111⟩ (towards a neighbouring Co)", "isotope": "27Al", "quadrupole_coupling_size_MHz": 11.3, "highest_NQR_line_MHz": 3.38}}}, "ground_state": {"method": "r²SCAN", "program": "dft", "energy_above_hull_meV_per_atom": 67, "magnetic_order": "antiferromagnetic"}, "notes_on_the_results": {"notes": ["Among the atoms of Al, Vzz lies along 4 different directions.", "By Löwdin's projections, Al's p orbital along the axis of Vzz holds 0.87 electrons, and the two across it 0.81 each on average. These counts move charge from anions to cations, so they compare only between sites with like neighbours, and to about 0.03 electron. In our tests an imbalance of under 0.2 electron followed the gradient poorly.", "At Y and Co, a coarser mesh of k-points may change the gradient by up to a quarter, or by 0.04 × 10²¹ V/m² where it is small.", "The gradients are those of the magnetic state, whose order, uneven filling of the orbitals or slight distortion can give a site a gradient or an asymmetry that the structure's symmetry forbids. Where it makes a site's atoms differ, the largest is given. Vzz runs from −3.18 to −3.08 at Al, from −12.9 to −12.1 at Y and from −1.35 to −1.05 at Co. An NQR line leaves out the hyperfine field of that order, which would split it.", "The remaining notes are on the crystal's structure and ground state.", "DFT often gives a metal weak moments that the real one lacks, so this one's may not be real.", "In its magnetic order, a distortion strains the crystal by up to 0.7% and shifts atoms by up to 0.03 Å, which is averaged out in the structure that is given."]}, "run_times": {"this_property": ["r²SCAN single point with electric field gradients, 2 runs (22 atoms, spin-polarised): 74 s (256 k-points) and 2.7 min (500 k-points) on 16 vCPUs (AMD EPYC).", "r²SCAN single point (22 atoms, 256 k-points, spin-polarised): 2.1 min on 16 vCPUs (AMD EPYC).", "Together these used 97 vCPU-minutes."]}}